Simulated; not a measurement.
{"formula": "La3CuSiSe7", "space_group": "P6_3", "property": "point defect", "of": {"defect": "Cu vacancy"}, "method": {"name": "HSE06 supercell at one k-point, with the atoms held where r²SCAN+rVV10 left them after a search in PBEsol, and corrected for its size", "program": "VASP 6.6.1, with our DFT code for the band gap and the permittivities, and pydefect 0.10.1 for the correction", "known_error": "This sort of defect wasn't checked systematically, but donors' levels deeper than 0.1 eV were 0.3 eV from measured ones on average, and anion vacancies' 0.5 eV; it binds localised holes less deeply than our study in r²SCAN, by up to 2 eV in the widest gaps."}, "notes": ["Charges from +1 to −1 were calculated, in a supercell of 48 atoms whose images lie 10.7 Å apart. There, at one mean-value k-point, away from Γ, VASP relaxed nine defect structures with PBEsol, and then, with r²SCAN+rVV10, the best at each charge that the defect held. A relaxation stops, often at its first step in the second functional, once it is predicted to gain under 4 meV more in the first or 8 meV in the second, and that gain is counted. One that runs out of steps may have up to 50 meV left. The size correction (after Kumagai and Oba) uses a static permittivity of 14.6 to 15.7 by axis.", "The remaining notes are on the crystal's structure and ground state.", "r²SCAN+rVV10 puts Cu's and Ag's filled d levels too high, so such a compound's gap is typically 0.6 to 1.1 eV too narrow, and can close."], "caution": "Some of these results are doubtful; see the notes after them.", "structure": {"cell": {"a": 10.713, "c": 6.099}, "sites": [["La", "6c", 0.1281, 0.3565, 0], ["Cu", "2a", 0, 0, 0.4748], ["Si", "2b", "1/3", "2/3", 0.5874], ["Se", "2b", "1/3", "2/3", 0.2191], ["Se", "6c", 0.0899, 0.2516, 0.4855], ["Se", "6c", 0.1079, 0.5837, 0.7292]], "relaxed_in": "r²SCAN+rVV10", "starting_structure": "a calculated one from the Materials Project"}, "values": {"host_band_gap_eV": 2.27, "stable_charges": [1, 0, -1], "further_charges_may_be_stable": true, "transition_levels": [{"charges": "+1/0", "above_valence_band_eV": 0.08, "below_conduction_band_eV": 2.19}, {"charges": "0/-1", "above_valence_band_eV": 0.22, "below_conduction_band_eV": 2.06}]}, "ground_state": {"method": "r²SCAN+rVV10", "program": "our DFT code", "energy_above_hull_meV_per_atom": 0, "magnetic_order": "none"}, "notes_on_the_results": {"notes": ["VASP then ran HSE06 on four of the defect's structures and on the perfect cell, with the atoms held. Those are the states that were stable in r²SCAN or might become so, and the hybrid hasn't tested any other charge. The valence-band top is the perfect cell's highest level, moved by r²SCAN's step from its k-point to the true top, and the gap of 2.3 eV is HSE06's by our DFT code.", "As the Fermi level rises through the gap, the defect's charge goes from +1 to 0, then −1. (+1/0) lies 0.08 eV above the valence-band top and 2.19 eV below the conduction-band bottom. (0/−1) lies 0.22 eV above the valence-band top and 2.06 eV below the conduction-band bottom.", "Counting from the valence-band top, the study from r²SCAN+rVV10's energies, in the same gap, has (0/−1) at 0.27 eV. That study's energy at a charge of 0 isn't plain r²SCAN's, whose self-interaction tends to spread a carrier. The trapped hole's energy is taken from its orbital, as calculated in the same structure without that carrier.", "At a charge of −1, its 3 nearest Se (at first 2.37 Å away) move about 0.05 Å outwards. At a charge of 0, with one unpaired electron and 42% of the atoms' spin on one Se, its 3 nearest Se (at first 2.37 Å away) move about 0.05 Å outwards. At a charge of +1, its 3 nearest Se (at first 2.37 Å away) move by up to 0.3 Å outwards and 0.8 Å inwards, and two Se have formed a bond of 2.43 Å.", "Much of the conduction-band bottom lies on La, whose 4f levels r²SCAN+rVV10 misplaces, so the defect's levels are less sure than usual.", "No starting structure put a second hole into the first one's distortion, so a state with two may lie lower than any here, which would deepen its level or add one.", "The charge 0 is stable by only 0.07 eV, which is within this method's error, so it may not be stable at all. The level (+1/0) lies so near the valence-band top that the charge +1 may not be stable."]}, "run_times": {"this_property": ["Our DFT code, r²SCAN single point (24 atoms, 36 k-points): 43 s on 4 vCPUs (AMD EPYC).", "Our DFT code, r²SCAN single point (24 atoms, 96 k-points): 17 s on 16 vCPUs (AMD EPYC).", "Our DFT code, r²SCAN single point with band energies, 2 runs (24 atoms, 36 k-points): 35 s (bands at 37 k-points) and 36 s (bands at 27 k-points) on 16 vCPUs (AMD EPYC).", "Our DFT code, HSE06 single point with band energies (24 atoms, 36 k-points, bands at 3 k-points): 6.8 min on 32 vCPUs (AMD EPYC).", "Our DFT code, r²SCAN single point with band energies (24 atoms, 45 k-points, bands at 4 k-points): 44 s on 4 vCPUs (AMD EPYC).", "Our DFT code, r²SCAN DFPT Γ-point phonons, permittivity and Born charges with their ground state (24 atoms, 45 k-points, further k-points of its own for the field's response): 3.4 min on 16 vCPUs (AMD EPYC).", "pydefect, finite-size charge corrections, 17 runs: 2 to 3 s each on 4 vCPUs (AMD EPYC), summing to 37 s.", "Its runs, timed or not, include those on the perfect crystal, and the semilocal search for the defect's structures."]}}